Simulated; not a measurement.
{"fragment": "Hf(HCl)(NH2)Cp", "formula": "HfC5H8NCl", "abbreviations": {"Cp": "cyclopentadienyl, C5H5"}, "face": "HfN(100)", "about": "Part of a network of reactions for the thermal atomic layer deposition of HfN on itself. The slab was cut from the crystal at rev-vdW-DF2's lattice (a = 4.529 Å), and is 6.9 Å thick, with its lowest 50% of atoms held and Hf and N outermost. In rev-vdW-DF2 it had the lowest surface energy of 6 endings with the film's own formula, of 6 low-index faces that aren't polar, each in its smallest cell. In rev-vdW-DF2's tests of this slab with Cl, CO and an adatom, a finer k-mesh than the energies' moved an energy of adsorption by up to 0.02 eV (1.1%), a wider cell (where the site was the same) by 0.01 eV (0.6%), and more held layers by 0.07 eV (3.0%), where the percentages are of those energies' mean size. Its low work function can bring the program's warning of density in the vacuum, but 7.5 Å more vacuum moved the energies of NH₃, NH₂ and Br by at most 0.001 eV (0.1% of their binding). Vibrations are taken on a rigid slab, so by the reduced mass the stretch of a bond to one of its N, other than H's, can be a quarter or more too low.", "method": "Plane-wave PAW DFT. rev-vdW-DF2 made the structures and vibrations, from starts that learned potentials proposed, and r²SCAN+rVV10, optB88-vdW and RPBE are single points on those structures. optB88-vdW is close kin to rev-vdW-DF2, so their agreement shows little, and RPBE has no dispersion, so it binds large fragments too weakly. A star marks what is adsorbed. Each fragment is alone in its cell on a clean face, where a film that grows is crowded and rough. Energies are electronic, with no zero-point energy unless they say so. The slab is Hf40N40, with its lowest 40 atoms held, in a cell of 1.03 nm² by 25 Å, with a dipole correction. Its k-mesh is 2×2 shifted for structures and 3×3 for energies, which are extrapolated from a Gaussian smearing of 0.2 eV. Each energy had a search for lower electronic states. rev-vdW-DF2's also tested for a magnet, and the other methods have spin only where it found one. Free molecules and solids were relaxed in rev-vdW-DF2 too, in cells and meshes of their own, and each method has one cutoff for them and the slab. Atoms count as bonded within 1.22 times the sum of their covalent radii plus 0.1 Å, and hollows of different stacking aren't told apart. Wavenumbers are with the slab held still, so by the reduced mass the stretch of a bond to one of its atoms is too low, by up to about half where that atom is much the lighter.", "search": "The learned potential PET-MAD relaxed 112 starts, which were made by docking it at random sites. It then tried 96 changes to the lowest. Another learned potential relaxed 144 more starts. DFT relaxed 4 of the proposed structures.", "known_errors": ["Against 9 binding energies of H, O and small molecules on Ru, Rh and Ir, derived from measurements, the mean absolute error was 0.33 eV (29% of the mean size) in rev-vdW-DF2, 0.49 (43%) in r²SCAN+rVV10, 0.33 (29%) in optB88-vdW and 0.29 (25%) in RPBE. In rev-vdW-DF2, all of them were too strong. RPBE's error is mostly that of NH₃ and two alkanes, which it binds too weakly or not at all. In rev-vdW-DF2, 7 differences between them of over 0.2 eV (0.61 on average) were 25% off, and 100% had the right sign. So rev-vdW-DF2 missed our pass mark (0.2 eV and 25%, with differences under 50% off and 85% right in sign). Trends between faces are barely tested. No measured case had a halogen, a precursor or a large ligand, or was on Mo or a compound.", "In all 26 whole reactions that were checked against tabulated enthalpies (of metal halides, carbonyls and RuO₄), all four methods put the way from the gaseous precursor to the film too far uphill, by a mean 1.6 to 1.9 eV a molecule (47% to 57% of the mean size). Their spread doesn't show this error, and how it's shared among the steps is unknown.", "A random 75 early fragments were searched again, about three times as hard and from another seed. In rev-vdW-DF2 that found a state over 0.1 eV lower (3% of a mean formation energy) in 6 of them, by at most 0.8 eV. The larger ones among them had had about 50 to 65 starts on PET-MAD, where later ones have 112."], "first_starts_that_became_something_else_on_PET-MAD": {"Hf(NH2)CpCl* + H*": 58, "HfH(NH2)CpCl*": 22, "Hf(CpH)(NH2)Cl*": 9, "Hf(NH3)CpCl*": 6, "others": 11}, "outcome": "No minimum was found in which it stays whole. In rev-vdW-DF2 the lowest of its starts relaxed to Hf(NH2)CpCl* + H*.", "run_times": ["a search for a fragment's poses with the learned potential PET-MAD (96 atoms): 754 s on 16 vCPUs (Intel Xeon).", "relaxations with a learned potential, and not DFT (96 atoms): 13 s on one shared H100.", "rev-vdW-DF2 relaxation of a slab, 5 runs (80 to 96 atoms): 41 to 868 s each on 16 vCPUs (AMD EPYC, Intel Xeon).", "rev-vdW-DF2 single point on a slab, with a search for lower electronic states, 2 runs (80 atoms): 50 to 641 s each on 16 vCPUs (AMD EPYC, Intel Xeon).", "r²SCAN+rVV10 single point on a slab, with a search for lower electronic states (80 atoms): 185 s on 16 vCPUs (AMD EPYC).", "optB88-vdW single point on a slab, with a search for lower electronic states (80 atoms): 68 s on 16 vCPUs (AMD EPYC).", "RPBE single point on a slab, with a search for lower electronic states (80 atoms): 60 s on 16 vCPUs (AMD EPYC)."]}